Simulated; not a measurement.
{"formula": "Ca3Ga4O9", "space_group": "Cmm2", "property": "phonon spectrum", "method": {"name": "harmonic phonons by finite displacements in r²SCAN", "program": "The DFT code for the forces and phonopy 4.13 for the interpolation, with our own scripts for the force constants and sums", "known_error": "In our tests of r²SCAN on insulators without moments, the highest optical frequency at Γ, without any longitudinal shift, was typically 1.3% from the measured one (91 crystals) and the entropy at 298 K 1.2% (62), with nine in ten within about 6 and 4%, but one soft polar mode was 30% too low."}, "notes": ["The force constants are from frozen waves at 6 distinct wavevectors, on a superlattice that is at least 10 Å across.", "The LO–TO splitting is from Born charges and ε∞ found by perturbation theory with r²SCAN.", "The optical frequencies at Γ are without the shift of the longitudinal modes.", "The sums over the modes are given whether or not the crystal survives to each temperature, and leave out anharmonicity and thermal expansion.", "An instability between the calculated wavevectors could be missed, as could a weak one to a uniform strain.", "The Debye temperature is that of a Debye spectrum with the same mean frequency, and can lie far from the usual one, which rests on the sound waves.", "The dispersion's lines are in the reciprocal axes of the conventional cell, and run from Γ up to the wave that doubles the primitive cell. A point with * is interpolated, which is least sure for the lowest branches, and can make a real mode imaginary. At ζ = 0 the longitudinal modes have their shift for that direction. Only the lowest and the highest modes are listed, and … stands for the rest.", "Wavevectors q are in the reciprocal axes of the conventional cell.", "The remaining notes are on the crystal's structure and ground state.", "The gap in r²SCAN is typically 20 to 30% too narrow, by our tests."], "values": {"has_imaginary_modes": false, "highest_frequency_cm-1": 791, "optical_frequencies_at_gamma_cm-1": [60, 72, 82, 88, 88, 89, 92, 98, 108, 109, 113, 116, 117, 121, 122, 123, 125, 131, 132, 140, 142, 150, 158, 159, 162, 163, 170, 172, 174, 177, 179, 180, 182, 182, 184, 185, 188, 193, 195, 195, 196, 202, 205, 211, 214, 218, 220, 220, 223, 227, 227, 229, 231, 234, 235, 236, 242, 243, 243, 245, 246, 251, 255, 257, 263, 271, 279, 281, 282, 288, 291, 303, 309, 311, 324, 324, 333, 333, 344, 349, 350, 351, 359, 361, 373, 382, 383, 403, 410, 411, 419, 423, 429, 433, 454, 482, 486, 493, 502, 504, 508, 508, 510, 515, 517, 520, 526, 526, 530, 530, 534, 552, 556, 557, 561, 581, 584, 600, 637, 655, 661, 662, 666, 669, 672, 675, 684, 685, 688, 689, 698, 701, 709, 727, 736, 743, 743, 753, 762, 784, 784], "highest_longitudinal_frequency_at_gamma_cm-1": 791, "frequencies_at_zone_boundary_cm-1": {"q = (1/2, 1/2, 0)": [40, 43, 48, 53, 70, 83, 87, 92, 96, 96, 99, 103, 104, 110, 112, 114, 121, 126, 127, 131, 132, 136, 142, 144, 146, 147, 154, 158, 162, 162, 169, 169, 172, 174, 176, 180, 183, 184, 186, 195, 197, 198, 203, 206, 207, 207, 210, 212, 213, 215, 218, 219, 224, 228, 228, 231, 234, 238, 240, 240, 245, 249, 250, 252, 255, 259, 268, 271, 272, 273, 282, 283, 287, 296, 309, 310, 314, 317, 330, 335, 336, 344, 346, 353, 353, 359, 376, 382, 383, 400, 409, 410, 414, 419, 422, 428, 433, 454, 483, 483, 498, 503, 505, 505, 508, 515, 517, 518, 523, 526, 528, 529, 533, 548, 555, 556, 558, 568, 575, 599, 621, 642, 655, 657, 666, 666, 668, 674, 674, 683, 688, 690, 693, 700, 709, 727, 731, 737, 742, 746, 752, 762, 785, 787], "q = (1, 0, 0)": [55, 58, 60, 65, 67, 69, 70, 72, 85, 92, 96, 104, 112, 116, 119, 120, 127, 129, 130, 135, 137, 141, 142, 146, 146, 148, 152, 156, 156, 162, 164, 168, 172, 173, 173, 176, 179, 179, 188, 189, 192, 195, 199, 200, 201, 206, 208, 213, 214, 220, 222, 223, 225, 228, 228, 232, 233, 238, 243, 246, 247, 247, 253, 256, 258, 266, 266, 267, 271, 271, 282, 286, 289, 291, 306, 311, 316, 321, 327, 333, 334, 342, 347, 350, 354, 364, 376, 381, 382, 403, 410, 411, 412, 418, 420, 430, 433, 455, 483, 483, 492, 502, 505, 508, 512, 515, 516, 517, 521, 527, 528, 533, 534, 549, 553, 558, 565, 570, 570, 583, 641, 644, 655, 656, 658, 666, 667, 674, 675, 682, 687, 689, 691, 700, 714, 721, 729, 740, 746, 746, 749, 762, 784, 788], "q = (0, 0, 1/2)": [65, 72, 79, 80, 82, 93, 99, 104, 105, 105, 106, 106, 112, 119, 119, 123, 124, 128, 128, 133, 134, 135, 140, 143, 146, 146, 146, 149, 151, 154, 156, 158, 162, 165, 166, 167, 169, 171, 175, 182, 183, 184, 185, 186, 187, 198, 200, 206, 207, 208, 210, 220, 220, 225, 231, 233, 236, 236, 243, 246, 247, 255, 260, 260, 266, 269, 276, 277, 282, 284, 292, 294, 296, 298, 298, 303, 308, 322, 330, 331, 335, 339, 343, 348, 350, 354, 363, 363, 364, 374, 378, 378, 383, 387, 402, 411, 417, 425, 481, 494, 496, 501, 504, 511, 512, 512, 522, 524, 525, 527, 535, 535, 547, 558, 564, 564, 573, 581, 589, 599, 612, 638, 652, 655, 668, 668, 670, 676, 678, 692, 692, 693, 705, 710, 714, 722, 727, 731, 734, 748, 757, 765, 775, 776], "q = (1, 0, 1/2)": [67, 78, 79, 80, 88, 90, 100, 103, 104, 110, 112, 117, 118, 122, 125, 127, 128, 128, 129, 130, 136, 138, 139, 139, 144, 144, 146, 146, 147, 148, 154, 158, 159, 161, 164, 167, 171, 171, 172, 176, 179, 181, 182, 182, 187, 188, 198, 213, 214, 214, 218, 219, 221, 223, 225, 229, 234, 237, 248, 253, 254, 255, 257, 257, 262, 266, 270, 270, 283, 288, 291, 294, 301, 303, 309, 309, 309, 316, 324, 329, 334, 338, 343, 347, 347, 355, 357, 359, 368, 371, 377, 387, 389, 392, 403, 405, 411, 428, 482, 490, 494, 502, 506, 508, 510, 515, 518, 524, 530, 530, 539, 543, 548, 553, 555, 564, 584, 587, 591, 593, 608, 644, 646, 656, 667, 667, 669, 677, 680, 689, 690, 696, 701, 713, 720, 721, 730, 731, 736, 747, 756, 757, 775, 777], "q = (1/2, 1/2, 1/2)": [72, 78, 84, 88, 91, 92, 98, 100, 107, 108, 112, 115, 115, 117, 120, 122, 123, 123, 127, 132, 132, 134, 139, 142, 142, 143, 144, 146, 149, 153, 154, 159, 160, 163, 165, 166, 167, 170, 171, 174, 180, 185, 191, 192, 193, 194, 197, 206, 210, 211, 211, 216, 220, 224, 225, 235, 240, 240, 242, 248, 249, 252, 261, 263, 265, 270, 274, 274, 278, 284, 288, 291, 301, 303, 311, 313, 315, 317, 321, 324, 331, 332, 336, 349, 354, 355, 361, 362, 371, 372, 378, 382, 383, 388, 405, 405, 416, 427, 485, 485, 498, 500, 508, 508, 510, 515, 519, 525, 527, 530, 536, 540, 546, 554, 563, 565, 573, 587, 590, 598, 608, 641, 648, 655, 666, 668, 670, 678, 681, 686, 691, 692, 708, 708, 720, 722, 722, 734, 737, 751, 755, 757, 775, 777]}, "dispersion_cm-1": {"(ζ, 0, 0)": {"ζ = 0": [0, 0, 0, 60, 72, 82, 88, 88, 89, 92, 98, 109, 111, 113, 117, 120, 122, "…", 743, 753, 762, 784, 786], "ζ = 1/2*": [32, 32, 59, 63, 70, 73, 81, 85, 93, 95, 102, 104, 107, 112, 120, "…", 745, 752, 762, 785, 785], "ζ = 1": [55, 58, 60, 65, 67, 69, 70, 72, 85, 91, 96, 104, 112, 116, 119, "…", 746, 749, 762, 784, 788]}, "(0, ζ, 0)": {"ζ = 0": [0, 0, 0, 60, 73, 82, 88, 88, 89, 92, 98, 108, 109, 113, 115, 117, 121, "…", 743, 753, 762, 784, 791], "ζ = 1/2*": [31, 32, 57, 63, 73, 76, 81, 81, 88, 92, 96, 100, 102, 111, 115, "…", 744, 752, 762, 784, 790], "ζ = 1": [55, 58, 60, 65, 67, 69, 70, 72, 85, 91, 96, 104, 112, 116, 119, "…", 746, 749, 762, 784, 788]}, "(0, 0, ζ)": {"ζ = 0": [0, 0, 0, 60, 72, 82, 88, 88, 89, 94, 98, 108, 109, 113, 115, 117, 121, "…", 750, 762, 764, 784, 784], "ζ = 1/4*": [41, 46, 75, 78, 83, 93, 95, 96, 97, 98, 106, 107, 110, 114, 114, "…", 749, 760, 764, 779, 780], "ζ = 1/2": [65, 72, 79, 80, 81, 93, 99, 104, 105, 105, 106, 107, 112, 119, 119, "…", 748, 757, 765, 775, 776]}}, "density_of_states": {"bin_width_cm-1": 40, "percent_of_modes": [0, 3, 8, 10, 11, 9, 8, 6, 6, 4, 4, 0, 6, 6, 3, 1, 5, 4, 4, 2]}, "mean_frequency_cm-1": 351, "mean_frequency_by_element_cm-1": {"Ca": 208, "Ga": 251, "O": 443}, "debye_temperature_of_the_mean_frequency_K": 674, "widest_gap_cm-1": 26, "branch_groups": [{"branches": 98, "range_cm-1": [0, 455], "kinetic_energy_percent": {"O": 42, "Ga": 31, "Ca": 27}}, {"branches": 44, "range_cm-1": [481, 765], "kinetic_energy_percent": {"O": 87, "Ga": 13}}, {"branches": 2, "range_cm-1": [775, 791], "kinetic_energy_percent": {"O": 92}}], "zero_point_energy_meV_per_atom": 65.3, "vibrational_free_energy_meV_per_atom": {"50 K": 65, "100 K": 64, "200 K": 54, "298 K": 37, "600 K": -52, "1000 K": -225}, "vibrational_entropy_J_per_K_mol_atoms": {"50 K": 1.2, "100 K": 5.0, "200 K": 13.3, "298 K": 20.2, "600 K": 35.2, "1000 K": 47.3}, "isochoric_heat_capacity_J_per_K_mol_atoms": {"50 K": 3.0, "100 K": 8.4, "200 K": 15.4, "298 K": 19.2, "600 K": 23.1, "1000 K": 24.2}, "isochoric_specific_heat_at_298_K_J_per_g_K": 0.565, "mean_on_site_force_constant_N_per_m": {"Ca": 123, "Ga": 384, "O": 224}, "rms_displacement_along_one_axis_at_298_K_Å": {"Ca": 0.093, "Ga": 0.074, "O": 0.093}, "rms_displacement_along_one_axis_at_0_K_Å": {"Ca": 0.05, "Ga": 0.038, "O": 0.058}, "rms_displacement_by_axis_at_298_K_Å": {"Ca": {"a": 0.101, "b": 0.093, "c": 0.085}, "Ga": {"a": 0.074, "b": 0.075, "c": 0.073}, "O": {"a": 0.098, "b": 0.096, "c": 0.084}}}, "structure": {"cell": {"a": 14.346, "b": 16.776, "c": 5.309}, "sites": [["Ca", "2a", 0, 0, 0], ["Ca", "4d", 0.2401, 0, 0.0519], ["Ca", "4e", 0, 0.4022, 0.0957], ["Ca", "8f", 0.1295, 0.2097, 0.0381], ["Ga", "4d", 0.3878, 0, 0.6121], ["Ga", "4e", 0, 0.2624, 0.532], ["Ga", "8f", 0.1088, 0.0941, 0.5148], ["Ga", "8f", 0.2005, 0.3346, 0.5649], ["O", "2b", 0, 0.5, 0.7802], ["O", "4c", 0.25, 0.25, 0.761], ["O", "4d", 0.1021, 0, 0.343], ["O", "4d", 0.3914, 0, 0.2728], ["O", "4e", 0, 0.1543, 0.4038], ["O", "4e", 0, 0.2718, 0.869], ["O", "8f", 0.1006, 0.3048, 0.3645], ["O", "8f", 0.1133, 0.0899, 0.8505], ["O", "8f", 0.1697, 0.4149, 0.7782], ["O", "8f", 0.207, 0.1393, 0.3412]], "relaxed_in": "r²SCAN", "starting_structure": "a measured one from the Crystallography Open Database"}, "ground_state": {"method": "r²SCAN", "program": "dft", "energy_above_hull_meV_per_atom": 0, "magnetic_order": "none"}, "notes_on_the_results": {"notes": ["The zone's boundary is listed only where a wave doubles the cell. The softest mode there has 48% of its kinetic energy on Ga, 28% on O and 24% on Ca, and moves the atoms mostly along c. O moves furthest."]}, "run_times": {"this_property": ["r²SCAN single point, 347 runs: from 27 s (48 atoms, 32 k-points) to 2.8 min (96 atoms, 16 k-points) on 16 vCPUs, summing to 5.7 h.", "r²SCAN DFPT permittivity and Born charges with their ground state (48 atoms, 16 k-points, further k-points of its own for the field's response): 77 s on 16 vCPUs (Intel Xeon).", "phonopy, phonon spectrum and thermal properties from given force constants (48 atoms): 11 s on 4 vCPUs (AMD EPYC).", "phonopy, phonon density of states from given force constants (48 atoms): 4 s on 4 vCPUs (AMD EPYC).", "phonopy, phonon dispersion from given force constants (48 atoms): 2 s on 4 vCPUs (AMD EPYC).", "Together these used 91 vCPU-hours."]}}